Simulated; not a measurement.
{"formula": "Rb3ThF7", "space_group": "Cm", "property": "refractive index and optical absorption", "method": {"name": "r²SCAN by independent particles, moved to HSE06's gap, without excitons, local fields, phonons or spin–orbit coupling", "program": "dft", "known_error": "In our tests on 54 crystals with direct gaps over 1.2 eV, it missed the refractive index measured below the gap by 3% on average, while Abbe numbers were about a quarter too high, and absorption near the edge was often only half the measured."}, "notes": ["The onsets rest on HSE06's gap, which is too narrow in such halides, and leave out excitons, which lower a real edge and so take back part of that error. In our tests on five, that gap lay from 1.5 eV under the measured edge of absorption to 0.3 above it.", "The remaining notes are on the crystal's structure and ground state.", "The gap of a halide in r²SCAN is typically 25 to 35% too narrow, by our tests.", "With spin–orbit coupling a gap in r²SCAN is usually too narrow, so it needn't be nearer the real one than the gap without."], "caution": "Some of these results are doubtful; see the notes after them.", "values": {"refractive_index_at_long_wavelengths": 1.42, "electronic_permittivity": 2.02, "refractive_index_at_589_nm": 1.43, "birefringence_at_long_wavelengths": 0.005, "birefringence_at_589_nm": 0.005, "abbe_number": 90, "onset_of_direct_absorption_at_1_per_μm_eV": 8.3, "onset_above_band_gap_eV": 0.28, "onset_of_direct_absorption_at_10_per_μm_eV": 9.3, "direct_absorption_at_589_nm_per_μm": 0, "efficiency_of_an_ideal_solar_cell_0.5_μm_thick_by_direct_absorption_percent": 0.0}, "structure": {"cell": {"a": 9.103, "b": 8.677, "c": 7.463, "beta": 124.68}, "sites": [["Rb", "2a", 0, 0, 0], ["Rb", "4b", 0.0039, 0.2657, 0.5176], ["Th", "2a", 0.4567, 0, 0.983], ["F", "2a", 0.148, 0, 0.7617], ["F", "2a", 0.3658, 0, 0.2139], ["F", "2a", 0.6395, 0, 0.8631], ["F", "4b", 0.1331, 0.3143, 0.2313], ["F", "4b", 0.372, 0.2186, 0.7741]], "relaxed_in": "r²SCAN", "starting_structure": "a calculated one from the Alexandria database"}, "ground_state": {"method": "r²SCAN", "program": "dft", "energy_above_hull_meV_per_atom": 26, "magnetic_order": "none"}, "notes_on_the_results": {"notes": ["Every transition is moved up by 1.26 eV, which makes the least direct gap 8.03 eV, as in HSE06. That is also its band gap, to within 0.02 eV.", "The transition across r²SCAN's least direct gap, at Γ, is weak: its Kane energy 2|p|²/m is 0.36 eV, as a mean over polarisations. That is summed over the 2 transitions within about 0.03 eV of the lowest. No transition at that point up to 3.0 eV higher has a mean Kane energy of 1 eV.", "Some polarisation reaches 1 per μm at 8.15 eV, and at 8.40 eV all of them do, a spread of 0.25 eV. The first polarisation lies at 55° from a and the last along b, 90° apart.", "Up to 15 eV, the mean ε₂, smoothed by 0.1 eV, has peaks of 1.7 at 9.8 eV, 1.6 at 11.2 eV, 1.9 at 12.7 eV and 1.6 at 14.1 eV.", "Spin–orbit coupling, which is left out, narrows the least direct gap by 0.27 eV, and may move the onsets by as much."]}, "run_times": {"this_property": ["HSE06 single point with band energies (11 atoms, 3×3×3 k-mesh, bands at 6 k-points): 19 s on 16 vCPUs (AMD EPYC).", "r²SCAN single point with independent-particle optics (11 atoms, 75 k-points, 110 bands, k·p interpolation between the k-points): 81 s on 4 vCPUs (Intel Xeon).", "r²SCAN single point with independent-particle optics (11 atoms, 75 k-points, 1 k-point for the optics, 45 empty bands): 29 s on 4 vCPUs (Intel Xeon).", "Together these used 12 vCPU-minutes."]}}